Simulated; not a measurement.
{"formula": "KEuPS4", "space_group": "P2_1/m", "property": "relaxed structure and formation energy", "method": {"name": "r²SCAN+rVV10", "program": "dft"}, "notes": ["A learned potential took the relaxation's first steps, and DFT finished it. No distortion of lower symmetry was looked for, except any that an order of spins or orbitals brings, so the crystal may be unstable against one.", "The hull is built from a list of measured and predicted phases of these elements, in the same method. Most of those were relaxed by a learned potential and then loosely by DFT, which in a few left the potential's cell as it was.", "A label such as S1 counts that element's sites, in the structure's order.", "r²SCAN can make the volume of a compound of divalent Eu 5% too small.", "r²SCAN+rVV10 can choose the wrong magnetic order, or give one to a crystal that really has none."], "caution": "Some of these results are doubtful; see the notes after them.", "values": {"formation_energy_eV_per_atom": -1.356, "energy_above_hull_meV_per_atom": 0, "cohesive_energy_eV_per_atom": 4.1, "band_gap_eV": 0.42, "gap_is_direct": false, "least_direct_gap_eV": 0.44, "density_g_per_cm3": 3.34, "volume_Å3_per_atom": 24.89, "magnetic_order": "ferromagnetic", "kind_of_order_is_decided_in_this_method": false, "net_moment_μB_per_formula_unit": 7.0, "dimensions_of_bonding": 3, "is_polar": false, "nearest_neighbours_Å": {"P–S": 2.03, "Eu–S": 2.93, "K–S": 3.24}, "neighbours": {"K": "8 S at 3.24 to 3.40 Å", "Eu": "9 S (6 at 2.93 to 3.05 and 3 at 3.41 to 3.60 Å)", "P": "4 S (1 at 2.03, 2 at 2.04 and 1 at 2.06 Å)", "S1": "1 P at 2.06 Å, 4 Eu (1 at 2.99, 2 at 3.41 and 1 at 3.60 Å) and 1 K at 3.35 Å", "S2": "1 P at 2.03 Å, 1 Eu at 2.93 Å and 3 K (1 at 3.24 and 2 at 3.40 Å)", "S3": "1 P at 2.04 Å, 2 Eu at 2.98 and 3.05 Å and 2 K at 3.25 and 3.31 Å"}, "shortest_distances_of_other_pairs_Å": {"Eu–P": 3.37, "K–P": 3.77}, "lowest_mixture_of_other_formulas": [{"formula": "K3EuP2S8", "space_group": "P2_1", "share_of_atoms": 0.4, "formation_energy_eV_per_atom": -1.177, "structure_is_by_analogy": true}, {"formula": "EuPS3", "space_group": "P2_1/c", "share_of_atoms": 0.286, "formation_energy_eV_per_atom": -1.31, "structure_is_from": "the Materials Project"}, {"formula": "K4EuP2S8", "space_group": "Ibam", "share_of_atoms": 0.214, "formation_energy_eV_per_atom": -1.275, "structure_is_from": "the Materials Project"}, {"formula": "Eu3S4", "space_group": "I-43d", "share_of_atoms": 0.1, "formation_energy_eV_per_atom": -2.247, "structure_is_from": "the Materials Project"}], "energy_above_that_mixture_meV_per_atom": -13}, "measured": ["Measured on KEuPS4 (Pnma): volume 25.82 Å³/atom (168 K, diffraction)."], "structure": {"cell": {"a": 6.431, "b": 6.578, "c": 8.657, "beta": 107.92}, "sites": [["K", "2e", 0.2075, 0.25, 0.4254], ["Eu", "2e", 0.279, 0.25, 0.9576], ["P", "2e", 0.698, 0.25, 0.8005], ["S", "2e", 0.864, 0.25, 0.0452], ["S", "2e", 0.9032, 0.25, 0.6626], ["S", "4f", 0.503, 0.5017, 0.2466]], "relaxed_in": "r²SCAN+rVV10", "before_relaxation": {"source": "a calculated one from the Open Quantum Materials Database", "space_group": "P2_1/m", "cell": {"a": 6.574, "b": 6.57, "c": 8.775, "beta": 106.69}, "sites": [["K", "2e", 0.2294, 0.25, 0.4352], ["Eu", "2e", 0.2683, 0.25, 0.9517], ["P", "2e", 0.7058, 0.25, 0.8124], ["S", "2e", 0.8725, 0.25, 0.0496], ["S", "2e", 0.9009, 0.25, 0.6679], ["S", "4f", 0.4922, 0.5018, 0.2319]]}}, "notes_on_the_results": {"notes": ["Through its 9 S, Eu shares faces with 2 Eu and 1 P, edges with 2 Eu and 3 P, and corners with 4 Eu. Through its 4 S, P shares a face with 1 Eu, and edges with 3 Eu. That count leaves out K.", "The formation energy is relative to bcc K, distorted bcc Eu (antiferromagnetic in r²SCAN+rVV10), black P (measured enthalpies usually start from red P or else from white P, which lies higher) and orthorhombic S₈.", "Another structure of this formula, a measured one (COD 4319727) in space group Pnma, lies 4 meV per atom above the crystal, which counts as a tie, and has nearly the same volume.", "The magnetic order is undecided, since the lowest states are too close to rank with confidence.", "The band gap is indirect, from Γ to the zone-boundary point k = (0.5, 0, 0). Both edges of the gap belong to the majority spin. The least direct gap within one spin lies at the zone-boundary point k = (0.5, 0, 0). r²SCAN puts europium's filled 4f states too high, so the real gap may be much wider than r²SCAN's. Here k is in the reciprocal axes of the conventional cell."], "on_the_method": {"known_error": "On compounds with a large volume per atom in our tests, it missed measured formation enthalpies by 0.06 eV per atom and volumes by 1.7% on average. Its competing phases and elements may have used any of our builds. Put on one zero, their energies agreed within 0.13 meV per atom in nine of ten, but about one magnetic run in fifty ended in another state."}}, "run_times": {"relaxation_and_ground_state": ["The learned potential PET-OMat, first guess at the structure, which DFT may not use (14 atoms): 13 s on 4 vCPUs (AMD EPYC).", "r²SCAN+rVV10 single point (14 atoms, 24 k-points, spin-polarised): 28 s on 4 vCPUs (Intel Xeon).", "r²SCAN+rVV10 single point, 17 runs (spin-polarised): from 5 s (14 atoms, 36 k-points, light settings) to 39 s (28 atoms, 20 k-points, light settings) on 16 vCPUs, summing to 4.0 min.", "r²SCAN+rVV10 relaxation (14 atoms, 60 k-points, spin-polarised, 7 steps): 19 s on 16 vCPUs (AMD EPYC).", "r²SCAN+rVV10 single point with band energies, 2 runs (14 atoms, 120 k-points, spin-polarised): 19 s (bands at 22 k-points) and 34 s (bands at 131 k-points) on 16 vCPUs (Intel Xeon).", "Together these used 85 vCPU-minutes."]}}